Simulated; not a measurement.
{"formula": "CsC2N5", "space_group": "C2/c", "property": "electronic permittivity and Born charges", "method": {"name": "HSE06 perturbation theory, with the ions held, on the structure from r²SCAN", "program": "dft", "known_error": "In our tests of HSE06 on 19 crystals without moments, the electronic permittivity was typically 2% from the measured one, and at worst 35% too low."}, "notes": ["The indices and the reflectance, at normal incidence, hold well below the gap and above the vibrations, and the polarisability is by Clausius and Mossotti's relation. A single permittivity is a mean over directions, and the single index and the reflectance follow from the mean electronic permittivity. The principal indices are listed lowest first, and the birefringence is their spread.", "Tensors have x along a and y in the plane of a and b, and a Born tensor is that of the atom at its site's listed position, with a row for each direction of the field. An element's sites are numbered in the structure's order.", "The structure's stability wasn't tested in HSE06.", "The remaining notes are on the crystal's structure and ground state.", "The gap in r²SCAN is typically 20 to 30% too narrow, by our tests."], "structure": {"cell": {"a": 8.424, "b": 11.095, "c": 6.908, "beta": 120.76}, "sites": [["Cs", "4e", 0, 0.1122, 0.25], ["C", "4e", 0, 0.5779, 0.25], ["C", "4e", 0, 0.7052, 0.25], ["N", "4e", 0, 0.8095, 0.25], ["N", "8f", 0.0871, 0.3981, 0.2758], ["N", "8f", 0.147, 0.4894, 0.7937]], "relaxed_in": "r²SCAN", "starting_structure": "a measured one from the Crystallography Open Database"}, "values": {"electronic_permittivity": 2.45, "refractive_index": 1.57, "principal_refractive_indices": [1.425, 1.534, 1.722], "birefringence": 0.297, "reflectance_below_the_gap": 0.049, "electronic_polarisability_Å3_per_formula_unit": 10.8, "electronic_permittivity_tensor": [[2.33, 0, 0.08], [0, 2.96, 0], [0.08, 0, 2.05]], "born_charges_e": [{"site": "Cs", "mean": 1.41, "tensor": [[1.41, 0, 0.17], [0, 1.54, 0], [0.11, 0, 1.28]]}, {"site": "C1", "mean": 0.19, "tensor": [[0.44, 0, 0], [0, -0.13, 0], [0.02, 0, 0.27]]}, {"site": "C2", "mean": 0.53, "tensor": [[0.14, 0, -0.04], [0, 1.17, 0], [-0.02, 0, 0.28]]}, {"site": "N1", "mean": -0.71, "tensor": [[-0.47, 0, 0.05], [0, -1.11, 0], [0.06, 0, -0.54]]}, {"site": "N2", "mean": -0.35, "tensor": [[-0.18, 0.3, -0.03], [0.05, -0.54, 0.01], [0.01, 0.03, -0.33]]}, {"site": "N3", "mean": -0.36, "tensor": [[-0.58, 0.34, -0.06], [0.22, -0.19, 0.01], [-0.09, 0.04, -0.31]]}]}, "ground_state": {"method": "r²SCAN", "program": "dft", "energy_above_hull_meV_per_atom": 246, "magnetic_order": "none"}, "run_times": {"this_property": ["HSE06 single point (16 atoms, 12 k-points): 8 s on 16 vCPUs (AMD EPYC).", "HSE06 DFPT permittivity and Born charges with their ground state (16 atoms, 12 k-points, further k-points of its own for the field's response): 51 s on 16 vCPUs (AMD EPYC).", "Together these used 16 vCPU-minutes."]}}